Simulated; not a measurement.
{"formula": "ZnPdP2O7", "space_group": "Imma", "property": "refractive index and optical absorption", "method": {"name": "r²SCAN by independent particles, moved to HSE06's gap, without excitons, local fields, phonons or spin–orbit coupling", "program": "dft", "known_error": "In our tests on 54 crystals with direct gaps over 1.2 eV, it missed the refractive index measured below the gap by 3% on average, while Abbe numbers were about a quarter too high, and absorption near the edge was often only half the measured."}, "notes": ["The onsets share the error of HSE06's gap. We have no test on such crystals, and in our tests on nine compounds of Pd, Pt or Ir without moments, none an oxide, fluoride or chloride, HSE06 missed the measured gap by 0.3 eV on average, either way.", "Coordinates of k are in the reciprocal axes of the conventional cell.", "The remaining notes are on the crystal's structure and ground state.", "The gap of an oxide of Zn, Cd, In or tetravalent Sn in r²SCAN is often half the real one."], "caution": "Some of these results are doubtful; see the notes after them.", "structure": {"cell": {"a": 5.778, "b": 12.225, "c": 6.86}, "sites": [["Zn", "4a", 0, 0, 0], ["Pd", "4c", 0.25, 0.25, 0.25], ["P", "8h", 0, 0.1334, 0.5807], ["O", "4e", 0, 0.25, 0.688], ["O", "8h", 0, 0.0463, 0.7313], ["O", "16j", 0.2237, 0.1308, 0.4567]], "relaxed_in": "r²SCAN", "starting_structure": "a calculated one from the Materials Project"}, "values": {"refractive_index_at_long_wavelengths": 1.89, "electronic_permittivity": 3.59, "refractive_index_at_589_nm": 1.94, "refractive_index_at_589_nm_by_polarisation": {"along a": 1.87, "along b": 1.94, "along c": 2.0}, "birefringence_at_long_wavelengths": 0.111, "birefringence_at_589_nm": 0.13, "abbe_number": null, "onset_of_direct_absorption_at_1_per_μm_eV": 3.95, "onset_above_band_gap_eV": 1.88, "onset_of_direct_absorption_at_10_per_μm_eV": 5.04, "direct_absorption_at_589_nm_per_μm": 0, "efficiency_of_an_ideal_solar_cell_0.5_μm_thick_by_direct_absorption_percent": 2.2}, "ground_state": {"method": "r²SCAN", "program": "dft", "energy_above_hull_meV_per_atom": 30, "magnetic_order": "none"}, "notes_on_the_results": {"notes": ["Every transition is moved up by 1.61 eV, which makes the least direct gap 2.15 eV, as in HSE06. The band gap in HSE06 is 2.06 eV, and without phonons nothing is absorbed between the two.", "The transition across r²SCAN's least direct gap, at the zone-boundary point k = (0, 0.5, 0.5), is forbidden or nearly so: its Kane energy 2|p|²/m is under 0.01 eV. The first transition at that point whose mean Kane energy is 1 eV or more lies 3.02 eV higher.", "Direct absorption that is under 1 per μm, but can still matter in a thick piece, begins at the least direct gap of 2.15 eV.", "Some polarisation reaches 1 per μm at 2.72 eV, but from 2.77 to 3.89 eV none does, and only at 4.70 eV do they all. By axis, it is first reached at 4.70 eV along a, 2.72 eV along b and 3.90 eV along c. In between, the strongest absorption falls back to 0.27 per μm, at 3.34 eV.", "Up to 9 eV, the mean ε₂, smoothed by 0.1 eV, has a peak of 4.4 at 5.4 eV.", "The mean index rises by 0.0372 from 656 to 486 nm, for an Abbe number of 25.3, which doesn't count, since the crystal absorbs at or near those wavelengths.", "Sunlight (AM1.5G) offers 13.2 mA/cm² above the band gap of 2.06 eV, of which a film 500 nm thick on a mirror, with no reflection at its front, absorbs 1.4 by direct transitions. With only the radiative loss of a perfect absorber with that gap, a film's efficiency would be 2.2%. That is as uncertain as the absorption near the edge.", "The shift exceeds the gap that it corrects, so the strength of the absorption near the edge is uncertain.", "A weaker band lies below the main absorption, and the onset at 1 per μm may be either's.", "The remaining notes are on the crystal's structure and ground state.", "The crystal's relaxation began in space group Pnma with 44 atoms in the primitive cell, and ended within 0.03 Å of the higher symmetry of space group Imma."]}, "run_times": {"this_property": ["HSE06 single point with band energies (22 atoms, 75 k-points, bands at 6 k-points): 36 s on 16 vCPUs (Intel Xeon).", "r²SCAN single point with independent-particle optics (22 atoms, 135 k-points, 149 bands, k·p interpolation between the k-points): 1.9 min on 4 vCPUs (Intel Xeon).", "r²SCAN single point with independent-particle optics (22 atoms, 135 k-points, 1 k-point for the optics, 38 empty bands): 48 s on 4 vCPUs (Intel Xeon).", "Together these used 20 vCPU-minutes."]}}